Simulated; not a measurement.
{"material": "amorphous Y₀.₉Ge₀.₁O₁.₅₅ on SiGe₃", "family": "amorphous insulators on silicon, germanium and other cubic channels", "design": {"channel": "SiGe3", "host": "Y", "guest": "Ge", "share": 0.1, "nitrogen": 0}, "what": "one periodic stack of amorphous Y₀.₉Ge₀.₁O₁.₅₅ and SiGe₃(001), with two interfaces", "formula": "Y42Ge69O89Si24", "method": "A stack is periodic, with two abrupt interfaces on SiGe₃(001), and has no native oxide, interlayer, hydrogen or fixed charge. The insulator has just enough extra anions to take the electrons of the faces' cut bonds. The channel is an unstrained, ordered cell of eight atoms, and not a random alloy. The insulator was melted and quenched between the faces by the learned potential PET-MAD, with every mass set to 25 u, under restraints that keep the channel whole, its back bonds free of anions, the anions apart and the film unpolarised. Then r²SCAN relaxed it for up to about eight steps at one k-point, with the channel's inner planes held, and lined up the two sides by the potentials at their atoms. The insulator's edges are medians over 6 cells of the glass alone, which PET-MAD quenched and r²SCAN relaxed. They are from PBE0 with 1/ε∞ of exact exchange, in one snapshot of PET-MAD's zero-point and 300 K vibrations. The channel's edges are HSE06's at r²SCAN's lattice, with the valence edge raised as spin–orbit coupling raises r²SCAN's. The code is our DFT code, but for the channel's lattice and spin–orbit shift and the glass's ε∞, which are VASP's.", "check_against_measurements": {"summary": "This method failed its check, against internal photoemission from one group on 12 channels and photoemission from seven groups on silicon. Between channels, a change in the insulator's conduction edge over the channel's valence edge was 0.68 eV off (root mean square), where 0.5 was allowed and predicting no change gives 0.70. A change of insulator was 0.69 eV off for electrons, against 0.64, and 0.87 for holes, against 0.92. Without silica, both were about twice as far off as predicting no change. Against internal photoemission, the conduction edges of insulators other than silica lay 0.5 eV too low on silicon, on average, and 0.5 eV too high on germanium. Barriers for holes were 0.7 eV too high on average, and Al₂O₃'s and HfO₂'s on silicon 0.9 to 2.3 eV too high. Nine of the alloy channels weren't compared, SiGe among them. The channel's gap, which the barrier for electrons subtracts, is unchecked, as are the density, the permittivity and the bonds.", "properties": {}}, "caveats": ["The potential feels no long-range field, and it sets where the ions near the interface end up, and so the interface's dipole. Melting eight pairs again in r²SCAN moved their mean barriers by up to 0.7 eV, and the standard errors leave that out.", "A stack has a gap if r²SCAN gives it over 0.3 eV at its one k-point. The others are averaged in, and the mean is unsound if they are the majority.", "By our own rule, a cell is partly crystallised if its cations' strongest Bragg peak is over half a perfect crystal's. Glassy ones have 0.15 to 0.4 of it, and some lie between.", "The hybrid's gaps of these glasses can miss those of real films by about 2 eV either way. Silica's is 9.9 eV against a measured 8.9 (Afanas'ev and Stesmans, 2000)."], "this_stack": {"electron_barrier_ev": 1.396, "hole_barrier_ev": 3.454, "r2scan_gap_at_one_k_point_ev": 1.146}, "mean_of_all_stacks": {"electron_barrier_ev": 1.948, "hole_barrier_ev": 2.901, "percent_with_a_gap": 100.0}, "partly_crystallised": false, "strongest_bragg_peak_of_the_cations": 0.338, "mean_atom_of_the_channel_faces": {"bonds_to_insulator_anions": 2.125, "bonds_to_insulator_cations": 0.0, "bonds_along_the_face": 0.0, "share_with_under_four_bonds": 0.0}, "largest_force_left_ev_angstrom": 0.152, "quench_ps": 13.8, "structure_from_learned_potential": {"lattice_angstrom": [[11.229, 0.0, 0.0], [0.0, 11.229, 0.0], [0.0, 0.0, 32.518]], "sites_fractional": [["Ge", 0.9965, 0.9973, 0.4449], ["Ge", 0.2263, 0.2356, 0.4337], ["Ge", 0.9804, 0.4714, 0.4261], ["Ge", 0.2823, 0.7669, 0.4355], ["Ge", 0.5074, 0.9689, 0.4327], ["Ge", 0.7455, 0.2802, 0.4369], ["Ge", 0.4895, 0.5022, 0.426], ["Ge", 0.7581, 0.7793, 0.4291], ["Ge", 0.3802, 0.1216, 0.3949], ["Ge", 0.366, 0.6293, 0.3846], ["Ge", 0.8689, 0.1237, 0.3968], ["Ge", 0.8698, 0.6263, 0.3898], ["Si", 0.1236, 0.3659, 0.385], ["Si", 0.1262, 0.8813, 0.3965], ["Si", 0.6277, 0.385, 0.3859], ["Si", 0.6301, 0.8779, 0.3815], ["Si", 0.2496, 0.9996, 0.35], ["Si", 0.2451, 0.4967, 0.3451], ["Si", 0.754, 0.0075, 0.3461], ["Si", 0.7506, 0.5038, 0.3449], ["Ge", 0.9927, 0.2419, 0.3467], ["Ge", 0.0067, 0.7533, 0.3494], ["Ge", 0.5017, 0.2492, 0.3479], ["Ge", 0.5006, 0.7499, 0.3437], ["Ge", 0.1264, 0.1236, 0.3022], ["Ge", 0.3736, 0.3764, 0.3022], ["Ge", 0.1264, 0.6236, 0.3022], ["Ge", 0.3736, 0.8764, 0.3022], ["Ge", 0.6264, 0.1236, 0.3022], ["Ge", 0.8736, 0.3764, 0.3022], ["Ge", 0.6264, 0.6236, 0.3022], ["Ge", 0.8736, 0.8764, 0.3022], ["Ge", 0.0014, 0.9986, 0.258], ["Ge", 0.2486, 0.2514, 0.258], ["Ge", 0.0014, 0.4986, 0.258], ["Ge", 0.2486, 0.7514, 0.258], ["Ge", 0.5014, 0.9986, 0.258], ["Ge", 0.7486, 0.2514, 0.258], ["Ge", 0.5014, 0.4986, 0.258], ["Ge", 0.7486, 0.7514, 0.258], ["Ge", 0.3736, 0.1236, 0.2149], ["Ge", 0.3736, 0.6236, 0.2149], ["Ge", 0.8736, 0.1236, 0.2149], ["Ge", 0.8736, 0.6236, 0.2149], ["Si", 0.1264, 0.3764, 0.2149], ["Si", 0.1264, 0.8764, 0.2149], ["Si", 0.6264, 0.3764, 0.2149], ["Si", 0.6264, 0.8764, 0.2149], ["Si", 0.2486, 0.9986, 0.1727], ["Si", 0.2486, 0.4986, 0.1727], ["Si", 0.7486, 0.9986, 0.1727], ["Si", 0.7486, 0.4986, 0.1727], ["Ge", 0.0014, 0.2514, 0.1727], ["Ge", 0.0014, 0.7514, 0.1727], ["Ge", 0.5014, 0.2514, 0.1727], ["Ge", 0.5014, 0.7514, 0.1727], ["Ge", 0.1264, 0.1236, 0.1295], ["Ge", 0.3736, 0.3764, 0.1295], ["Ge", 0.1264, 0.6236, 0.1295], ["Ge", 0.3736, 0.8764, 0.1295], ["Ge", 0.6264, 0.1236, 0.1295], ["Ge", 0.8736, 0.3764, 0.1295], ["Ge", 0.6264, 0.6236, 0.1295], ["Ge", 0.8736, 0.8764, 0.1295], ["Ge", 0.9943, 0.0094, 0.0838], ["Ge", 0.2502, 0.2488, 0.0854], ["Ge", 0.0074, 0.4986, 0.0842], ["Ge", 0.2411, 0.7579, 0.0846], ["Ge", 0.5091, 0.9972, 0.0841], ["Ge", 0.7497, 0.2481, 0.0845], ["Ge", 0.5027, 0.5062, 0.0859], ["Ge", 0.7496, 0.7544, 0.0812], ["Ge", 0.3869, 0.1324, 0.0439], ["Ge", 0.3707, 0.6292, 0.0437], ["Ge", 0.8515, 0.111, 0.0356], ["Ge", 0.8926, 0.6311, 0.0393], ["Si", 0.1331, 0.3728, 0.0413], ["Si", 0.1306, 0.8997, 0.0411], ["Si", 0.6414, 0.3931, 0.0451], ["Si", 0.6363, 0.8917, 0.0351], ["Si", 0.2772, 0.0087, 0.9994], ["Si", 0.2815, 0.4779, 0.0021], ["Si", 0.7758, 0.9557, 0.9717], ["Si", 0.7827, 0.4898, 0.0002], ["Ge", 0.9756, 0.2679, 0.0013], ["Ge", 0.0031, 0.7882, 0.9935], ["Ge", 0.5001, 0.2845, 0.0057], ["Ge", 0.467, 0.7849, 0.001], ["O", 0.6127, 0.8831, 0.6564], ["O", 0.3324, 0.0392, 0.5265], ["O", 0.1449, 0.4853, 0.5523], ["O", 0.2226, 0.5533, 0.9648], ["O", 0.3095, 0.9121, 0.6536], ["O", 0.8136, 0.7009, 0.7073], ["Y", 0.7874, 0.9632, 0.8766], ["O", 0.7404, 0.4526, 0.7201], ["O", 0.7686, 0.7684, 0.8772], ["O", 0.3521, 0.5041, 0.8419], ["O", 0.296, 0.2291, 0.835], ["Y", 0.6341, 0.7427, 0.8309], ["O", 0.8607, 0.8864, 0.4515], ["O", 0.5859, 0.818, 0.7577], ["O", 0.0781, 0.5105, 0.7107], ["O", 0.3932, 0.7721, 0.5804], ["O", 0.4906, 0.8738, 0.8444], ["O", 0.3637, 0.9022, 0.9803], ["O", 0.2114, 0.1938, 0.5836], ["Y", 0.2492, 0.4906, 0.4947], ["O", 0.5667, 0.5901, 0.6193], ["Y", 0.3241, 0.9512, 0.5883], ["O", 0.7171, 0.5463, 0.9616], ["O", 0.5524, 0.3161, 0.7906], ["O", 0.5121, 0.2718, 0.6577], ["O", 0.2875, 0.4224, 0.6271], ["O", 0.6751, 0.9158, 0.9377], ["O", 0.5311, 0.5965, 0.7952], ["O", 0.7046, 0.1613, 0.8899], ["Y", 0.3225, 0.4918, 0.6924], ["Ge", 0.3746, 0.5942, 0.7985], ["O", 0.0306, 0.2705, 0.6669], ["Y", 0.7602, 0.262, 0.5787], ["O", 0.7419, 0.9334, 0.8066], ["Y", 0.0935, 0.3291, 0.7293], ["Ge", 0.5702, 0.19, 0.9144], ["O", 0.0829, 0.2278, 0.7909], ["Y", 0.6145, 0.4394, 0.6626], ["O", 0.9192, 0.6343, 0.5499], ["O", 0.2214, 0.4036, 0.9023], ["Y", 0.4912, 0.7244, 0.5115], ["Y", 0.1273, 0.6337, 0.7648], ["O", 0.0246, 0.732, 0.8153], ["O", 0.8697, 0.38, 0.4555], ["Y", 0.8042, 0.8474, 0.6658], ["O", 0.9705, 0.4024, 0.8757], ["Y", 0.9069, 0.5706, 0.8386], ["O", 0.7372, 0.4521, 0.5409], ["Y", 0.146, 0.367, 0.8396], ["O", 0.0444, 0.4837, 0.798], ["Y", 0.7258, 0.6135, 0.5819], ["O", 0.655, 0.7754, 0.551], ["Y", 0.9396, 0.4567, 0.5222], ["O", 0.2823, 0.6849, 0.4816], ["O", 0.9999, 0.0056, 0.7824], ["O", 0.4144, 0.8498, 0.453], ["Y", 0.5592, 0.4229, 0.5115], ["O", 0.3856, 0.3867, 0.9824], ["O", 0.0153, 0.2419, 0.9489], ["O", 0.122, 0.7559, 0.5988], ["O", 0.4916, 0.3178, 0.8957], ["O", 0.2307, 0.0909, 0.9615], ["O", 0.5945, 0.2214, 0.967], ["Y", 0.9085, 0.1243, 0.6775], ["O", 0.3023, 0.7326, 0.7932], ["Ge", 0.665, 0.958, 0.7595], ["O", 0.533, 0.2894, 0.5599], ["Y", 0.0967, 0.7839, 0.8799], ["Y", 0.53, 0.1147, 0.5283], ["O", 0.0629, 0.778, 0.7267], ["O", 0.5062, 0.5725, 0.6989], ["O", 0.9787, 0.9621, 0.8709], ["Y", 0.9129, 0.8262, 0.7698], ["Y", 0.0646, 0.0374, 0.928], ["O", 0.2965, 0.5253, 0.759], ["Y", 0.3902, 0.2121, 0.7737], ["O", 0.4062, 0.5424, 0.5376], ["O", 0.5593, 0.5776, 0.4678], ["O", 0.007, 0.6228, 0.8975], ["O", 0.8466, 0.8307, 0.9827], ["Y", 0.146, 0.8233, 0.6673], ["O", 0.283, 0.3048, 0.7261], ["Y", 0.7535, 0.9147, 0.5135], ["Y", 0.6723, 0.7062, 0.9309], ["Y", 0.0974, 0.3455, 0.6064], ["O", 0.8427, 0.1929, 0.8215], ["O", 0.8708, 0.7025, 0.6255], ["O", 0.711, 0.0857, 0.5486], ["Y", 0.0569, 0.4718, 0.9328], ["O", 0.0376, 0.5358, 0.6248], ["O", 0.481, 0.7269, 0.9493], ["Y", 0.4707, 0.7435, 0.6465], ["O", 0.7466, 0.4448, 0.8269], ["Ge", 0.9986, 0.6609, 0.595], ["O", 0.9458, 0.3012, 0.5632], ["O", 0.4544, 0.0863, 0.9093], ["Ge", 0.9461, 0.1493, 0.7848], ["O", 0.8938, 0.2197, 0.7394], ["O", 0.7804, 0.4503, 0.6298], ["O", 0.5635, 0.6111, 0.8819], ["Y", 0.3894, 0.2665, 0.6048], ["O", 0.2982, 0.0385, 0.7816], ["O", 0.0587, 0.5174, 0.4702], ["Y", 0.4116, 0.8932, 0.7848], ["O", 0.6746, 0.7715, 0.4741], ["O", 0.4704, 0.075, 0.5994], ["O", 0.8923, 0.4044, 0.9824], ["Y", 0.3618, 0.5716, 0.9099], ["Y", 0.661, 0.6268, 0.7412], ["O", 0.403, 0.4047, 0.4573], ["O", 0.5898, 0.9984, 0.4782], ["O", 0.2166, 0.2893, 0.486], ["Y", 0.5781, 0.0785, 0.6546], ["Y", 0.3015, 0.2204, 0.9032], ["O", 0.9963, 0.0125, 0.4995], ["Y", 0.8961, 0.2381, 0.8887], ["O", 0.9748, 0.9491, 0.6614], ["O", 0.7523, 0.1529, 0.6397], ["O", 0.0689, 0.8404, 0.9468], ["Y", 0.1583, 0.0614, 0.8278], ["O", 0.2823, 0.7274, 0.8911], ["O", 0.0918, 0.1845, 0.8772], ["O", 0.1381, 0.1072, 0.4469], ["O", 0.2885, 0.6613, 0.6594], ["O", 0.6481, 0.2651, 0.4794], ["Y", 0.9016, 0.5394, 0.6766], ["Y", 0.7374, 0.328, 0.7757], ["Y", 0.5597, 0.4371, 0.8461], ["O", 0.8643, 0.0382, 0.9429], ["O", 0.5448, 0.0568, 0.7533], ["O", 0.7862, 0.6782, 0.7924], ["Y", 0.1611, 0.1262, 0.5188], ["Y", 0.3921, 0.8908, 0.9037], ["O", 0.2239, 0.9681, 0.8826], ["Y", 0.2766, 0.5978, 0.5906], ["O", 0.781, 0.9718, 0.7228]]}, "structure_after_r2scan": {"lattice_angstrom": [[11.229, 0.0, 0.0], [0.0, 11.229, 0.0], [0.0, 0.0, 32.518]], "sites_fractional": [["Ge", 0.9913, 0.9878, 0.4432], ["Ge", 0.226, 0.2279, 0.4327], ["Ge", 0.9813, 0.4669, 0.4253], ["Ge", 0.2797, 0.7585, 0.434], ["Ge", 0.5042, 0.9615, 0.4323], ["Ge", 0.7471, 0.2744, 0.434], ["Ge", 0.4885, 0.4942, 0.4249], ["Ge", 0.7566, 0.7728, 0.427], ["Ge", 0.3813, 0.1182, 0.3952], ["Ge", 0.3675, 0.6251, 0.3839], ["Ge", 0.8684, 0.1187, 0.3965], ["Ge", 0.8707, 0.6214, 0.3894], ["Si", 0.1246, 0.3624, 0.3849], ["Si", 0.125, 0.8769, 0.3967], ["Si", 0.6284, 0.3819, 0.3851], ["Si", 0.63, 0.8758, 0.3811], ["Si", 0.2491, 0.9976, 0.3499], ["Si", 0.2444, 0.4947, 0.3444], ["Si", 0.7529, 0.0058, 0.3452], ["Si", 0.7498, 0.5024, 0.3442], ["Ge", 0.9915, 0.2401, 0.3463], ["Ge", 0.0062, 0.7517, 0.3488], ["Ge", 0.5009, 0.2473, 0.3474], ["Ge", 0.5001, 0.7488, 0.343], ["Ge", 0.1264, 0.1236, 0.3022], ["Ge", 0.3736, 0.3764, 0.3022], ["Ge", 0.1264, 0.6236, 0.3022], ["Ge", 0.3736, 0.8764, 0.3022], ["Ge", 0.6264, 0.1236, 0.3022], ["Ge", 0.8736, 0.3764, 0.3022], ["Ge", 0.6264, 0.6236, 0.3022], ["Ge", 0.8736, 0.8764, 0.3022], ["Ge", 0.0014, 0.9986, 0.258], ["Ge", 0.2486, 0.2514, 0.258], ["Ge", 0.0014, 0.4986, 0.258], ["Ge", 0.2486, 0.7514, 0.258], ["Ge", 0.5014, 0.9986, 0.258], ["Ge", 0.7486, 0.2514, 0.258], ["Ge", 0.5014, 0.4986, 0.258], ["Ge", 0.7486, 0.7514, 0.258], ["Ge", 0.3736, 0.1236, 0.2149], ["Ge", 0.3736, 0.6236, 0.2149], ["Ge", 0.8736, 0.1236, 0.2149], ["Ge", 0.8736, 0.6236, 0.2149], ["Si", 0.1264, 0.3764, 0.2149], ["Si", 0.1264, 0.8764, 0.2149], ["Si", 0.6264, 0.3764, 0.2149], ["Si", 0.6264, 0.8764, 0.2149], ["Si", 0.2486, 0.9986, 0.1727], ["Si", 0.2486, 0.4986, 0.1727], ["Si", 0.7486, 0.9986, 0.1727], ["Si", 0.7486, 0.4986, 0.1727], ["Ge", 0.0014, 0.2514, 0.1727], ["Ge", 0.0014, 0.7514, 0.1727], ["Ge", 0.5014, 0.2514, 0.1727], ["Ge", 0.5014, 0.7514, 0.1727], ["Ge", 0.1264, 0.1236, 0.1295], ["Ge", 0.3736, 0.3764, 0.1295], ["Ge", 0.1264, 0.6236, 0.1295], ["Ge", 0.3736, 0.8764, 0.1295], ["Ge", 0.6264, 0.1236, 0.1295], ["Ge", 0.8736, 0.3764, 0.1295], ["Ge", 0.6264, 0.6236, 0.1295], ["Ge", 0.8736, 0.8764, 0.1295], ["Ge", 0.9929, 0.0095, 0.0843], ["Ge", 0.2487, 0.2486, 0.0859], ["Ge", 0.0056, 0.4985, 0.0847], ["Ge", 0.2411, 0.7562, 0.0849], ["Ge", 0.5073, 0.9978, 0.0835], ["Ge", 0.7498, 0.247, 0.0849], ["Ge", 0.5014, 0.5059, 0.0858], ["Ge", 0.7477, 0.7563, 0.0811], ["Ge", 0.3794, 0.1286, 0.0431], ["Ge", 0.3643, 0.6235, 0.0431], ["Ge", 0.8463, 0.1057, 0.0357], ["Ge", 0.8862, 0.6277, 0.0401], ["Si", 0.1274, 0.3689, 0.0416], ["Si", 0.1257, 0.895, 0.0419], ["Si", 0.6365, 0.3877, 0.0452], ["Si", 0.6306, 0.8893, 0.0326], ["Si", 0.2682, 0.0017, 0.9995], ["Si", 0.2727, 0.4722, 0.0024], ["Si", 0.7615, 0.9456, 0.9707], ["Si", 0.7772, 0.4853, 0.0015], ["Ge", 0.9704, 0.2608, 0.0025], ["Ge", 0.9938, 0.7844, 0.9954], ["Ge", 0.4941, 0.28, 0.0056], ["Ge", 0.4586, 0.7775, 0.0], ["O", 0.5958, 0.8651, 0.6574], ["O", 0.326, 0.0172, 0.5274], ["O", 0.1365, 0.4676, 0.5517], ["O", 0.2119, 0.5392, 0.9635], ["O", 0.2911, 0.8891, 0.6536], ["O", 0.7932, 0.6769, 0.7041], ["Y", 0.7729, 0.9471, 0.8749], ["O", 0.7241, 0.4308, 0.719], ["O", 0.7543, 0.7509, 0.8746], ["O", 0.3362, 0.4884, 0.8408], ["O", 0.2759, 0.2106, 0.8335], ["Y", 0.618, 0.7249, 0.8291], ["O", 0.857, 0.8786, 0.4516], ["O", 0.5685, 0.7998, 0.7563], ["O", 0.0566, 0.4857, 0.7107], ["O", 0.3821, 0.7534, 0.5816], ["O", 0.4733, 0.854, 0.8435], ["O", 0.3551, 0.8953, 0.9805], ["O", 0.2013, 0.1747, 0.5822], ["Y", 0.2438, 0.4781, 0.4933], ["O", 0.5608, 0.5756, 0.62], ["Y", 0.3096, 0.9306, 0.5886], ["O", 0.713, 0.5399, 0.962], ["O", 0.5346, 0.2967, 0.7893], ["O", 0.4963, 0.2552, 0.6576], ["O", 0.2765, 0.4016, 0.626], ["O", 0.6666, 0.8989, 0.9352], ["O", 0.5136, 0.5785, 0.7938], ["O", 0.6861, 0.1482, 0.8884], ["Y", 0.3094, 0.469, 0.6912], ["Ge", 0.357, 0.5746, 0.7966], ["O", 0.0181, 0.2452, 0.6649], ["Y", 0.7502, 0.2472, 0.5786], ["O", 0.7226, 0.9178, 0.8047], ["Y", 0.0774, 0.3035, 0.7264], ["Ge", 0.553, 0.1773, 0.9136], ["O", 0.0655, 0.2084, 0.789], ["Y", 0.6009, 0.42, 0.6616], ["O", 0.9077, 0.6118, 0.5486], ["O", 0.205, 0.385, 0.9011], ["Y", 0.4876, 0.7086, 0.5076], ["Y", 0.1077, 0.6107, 0.764], ["O", 0.0084, 0.7145, 0.8144], ["O", 0.8711, 0.3711, 0.4534], ["Y", 0.7876, 0.8248, 0.6629], ["O", 0.9495, 0.3862, 0.8766], ["Y", 0.8893, 0.5553, 0.8388], ["O", 0.7265, 0.4309, 0.5404], ["Y", 0.1226, 0.3461, 0.8396], ["O", 0.0247, 0.4673, 0.7993], ["Y", 0.7146, 0.5935, 0.5798], ["O", 0.6473, 0.7572, 0.5491], ["Y", 0.9306, 0.4367, 0.5202], ["O", 0.2826, 0.6728, 0.4797], ["O", 0.9841, 0.9857, 0.7821], ["O", 0.4118, 0.8407, 0.4515], ["Y", 0.5505, 0.3994, 0.5091], ["O", 0.3793, 0.3832, 0.9834], ["O", 0.0037, 0.233, 0.9494], ["O", 0.11, 0.7302, 0.5977], ["O", 0.4719, 0.3021, 0.8939], ["O", 0.217, 0.0787, 0.9611], ["O", 0.5815, 0.2152, 0.9652], ["Y", 0.895, 0.0993, 0.6758], ["O", 0.2849, 0.7132, 0.7909], ["Ge", 0.6507, 0.9381, 0.7563], ["O", 0.5236, 0.2672, 0.5589], ["Y", 0.0794, 0.767, 0.8797], ["Y", 0.5198, 0.0875, 0.5323], ["O", 0.0441, 0.7535, 0.7252], ["O", 0.4906, 0.5493, 0.6987], ["O", 0.9643, 0.9409, 0.8715], ["Y", 0.8971, 0.8073, 0.7682], ["Y", 0.0497, 0.0221, 0.928], ["O", 0.278, 0.5031, 0.7579], ["Y", 0.3724, 0.1945, 0.7723], ["O", 0.3981, 0.5235, 0.5369], ["O", 0.5572, 0.5614, 0.469], ["O", 0.9935, 0.6053, 0.8969], ["O", 0.8401, 0.8262, 0.9826], ["Y", 0.1292, 0.7969, 0.6655], ["O", 0.2666, 0.2829, 0.7245], ["Y", 0.7462, 0.9, 0.5122], ["Y", 0.6572, 0.6912, 0.9289], ["Y", 0.0866, 0.3247, 0.6046], ["O", 0.8291, 0.1738, 0.8214], ["O", 0.8593, 0.6792, 0.6239], ["O", 0.7037, 0.0653, 0.55], ["Y", 0.0441, 0.4545, 0.9331], ["O", 0.0226, 0.5113, 0.6242], ["O", 0.4681, 0.7185, 0.9482], ["Y", 0.457, 0.725, 0.6463], ["O", 0.7278, 0.428, 0.8245], ["Ge", 0.9873, 0.6356, 0.5936], ["O", 0.9355, 0.2835, 0.5623], ["O", 0.4395, 0.071, 0.9093], ["Ge", 0.9287, 0.1291, 0.7837], ["O", 0.8755, 0.1956, 0.7379], ["O", 0.7665, 0.4228, 0.6282], ["O", 0.5484, 0.5929, 0.8809], ["Y", 0.3777, 0.2462, 0.6037], ["O", 0.2858, 0.0192, 0.7813], ["O", 0.0539, 0.5085, 0.471], ["Y", 0.3951, 0.871, 0.7837], ["O", 0.6689, 0.7607, 0.4712], ["O", 0.4555, 0.0548, 0.6016], ["O", 0.8857, 0.3975, 0.9842], ["Y", 0.346, 0.555, 0.9083], ["Y", 0.6459, 0.6051, 0.74], ["O", 0.3978, 0.3955, 0.4547], ["O", 0.5824, 0.986, 0.4793], ["O", 0.2175, 0.2771, 0.4859], ["Y", 0.5632, 0.061, 0.6577], ["Y", 0.2846, 0.2013, 0.9017], ["O", 0.996, 0.0033, 0.4978], ["Y", 0.8776, 0.2214, 0.8903], ["O", 0.9591, 0.9242, 0.6591], ["O", 0.737, 0.1307, 0.6407], ["O", 0.0583, 0.827, 0.9472], ["Y", 0.1426, 0.0435, 0.8268], ["O", 0.2665, 0.7127, 0.8904], ["O", 0.0715, 0.167, 0.8763], ["O", 0.138, 0.0991, 0.4448], ["O", 0.2751, 0.6383, 0.6587], ["O", 0.6525, 0.2556, 0.4767], ["Y", 0.8851, 0.5164, 0.6751], ["Y", 0.72, 0.3065, 0.7747], ["Y", 0.5417, 0.4197, 0.8441], ["O", 0.8483, 0.0309, 0.9413], ["O", 0.5382, 0.0426, 0.7454], ["O", 0.7704, 0.6614, 0.7906], ["Y", 0.1583, 0.1101, 0.5162], ["Y", 0.3766, 0.8753, 0.9032], ["O", 0.21, 0.9574, 0.8826], ["Y", 0.2689, 0.5773, 0.5892], ["O", 0.7722, 0.9441, 0.7215]]}, "definitions": "The barrier for holes is the channel's valence edge less the insulator's, and that for electrons is the insulator's conduction edge less the channel's. By our own rule, the glass's valence edge passes over one filled level for every 20 anions, which in oxides usually puts it 0.2 to 0.7 eV under the highest, and with nitrogen can put it further. Its conduction edge passes over up to as many empty levels that are spread over fewer than ten atoms.", "run_times": ["r²SCAN and HSE06 on the channel's crystal in our DFT code (8 atoms): 227 s on 16 vCPUs (AMD EPYC).", "melt, quench and vibrations of the glass with PET-MAD, 6 runs (102 atoms): 1,871 to 2,414 s each on 4 vCPUs (AMD EPYC).", "r²SCAN relaxation of the glass in our DFT code, 6 runs (102 atoms): 98 to 624 s each on 16 vCPUs (AMD EPYC, Intel Xeon).", "levels of the glass in our DFT code, once with HSE06 and twice with dielectric-dependent PBE0, 6 runs (102 atoms): 243 to 531 s each on 16 vCPUs (AMD EPYC, Intel Xeon).", "melt and quench of the insulator on the channel with PET-MAD, 10 runs (224 atoms): 868 to 2,345 s each on 16 vCPUs (AMD EPYC).", "r²SCAN relaxation of the stack in our DFT code, 10 runs (224 atoms): 247 to 515 s each on 16 vCPUs (AMD EPYC, Intel Xeon)."]}